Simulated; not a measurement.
{"formula": "(NH4)2VF5", "space_group": "Pnma", "property": "effective masses", "method": {"name": "r²SCAN+U+rVV10 without spin–orbit coupling or phonons, as the bare bands' conductivity masses, averaged over each edge's carriers at 300 K", "program": "The DFT code and BoltzTraP2 26.3.1"}, "notes": ["A carrier's mass is the harmonic mean over directions.", "The distance to the next band is the least at one k-point, among the states within 0.1 eV of the edge.", "The moments are held in their order, which a real crystal may have lost at 300 K. Another order, even of nearly the same energy, can halve or double a heavy mass.", "Values are capped at 50 mₑ. A heavier mass is only rough, and the interpolation's noise can make it far too light.", "These masses can depend strongly on the U, and with the same U two codes differed by a quarter in one of our tests. Real carriers in such a crystal may hop as small polarons, which are left out.", "Coordinates of k are in the reciprocal axes of the conventional cell.", "The remaining notes are on the crystal's structure and ground state.", "In our tests on oxides, the gap in r²SCAN with a U missed measured ones by 0.5 eV on average, and was about as often too wide as too narrow.", "r²SCAN+U+rVV10 can choose the wrong magnetic order, or give one to a crystal that really has none."], "caution": "Some of these results are doubtful; see the notes after them.", "structure": {"cell": {"a": 6.166, "b": 7.502, "c": 11.095}, "sites": [["N", "4c", -0.0037, 0.25, 0.3654], ["N", "4c", 0.438, 0.25, 0.7984], ["H", "4c", 0.0661, 0.25, 0.642], ["H", "4c", 0.1594, 0.25, 0.3805], ["H", "4c", 0.2984, 0.25, 0.8491], ["H", "4c", 0.4686, 0.25, 0.2257], ["H", "8d", 0.0721, 0.6369, 0.5979], ["H", "8d", 0.0517, 0.637, 0.2461], ["V", "4a", 0, 0, 0], ["F", "4c", 0.1045, 0.25, 0.9723], ["F", "8d", 0.0936, 0.5467, 0.8388], ["F", "8d", 0.2184, 0.0567, 0.5599]], "relaxed_in": "r²SCAN+U+rVV10 (U = 1 eV on V)", "starting_structure": "a measured one from the Crystallography Open Database"}, "values": {"electron_mass_mₑ": "over 50", "electron_masses_by_direction_mₑ": {"along a": "over 50", "along c": "over 50", "along b": "over 50"}, "electron_density_of_states_mass_mₑ": 31, "effective_density_of_conduction_states_at_300_K_per_cm3": 4.4e+21, "conduction_bottom_at": "Γ", "distance_to_the_next_conduction_band_of_its_spin_eV": 0.0, "hole_mass_mₑ": "over 50", "hole_masses_by_direction_mₑ": {"along a": "over 50", "along b": "over 50", "along c": "over 50"}, "hole_density_of_states_mass_mₑ": 38, "effective_density_of_valence_states_at_300_K_per_cm3": 5.9e+21, "valence_top_at": "zone-boundary point k = (0.5, 0, 0)", "distance_to_the_next_valence_band_of_its_spin_eV": 0.0}, "ground_state": {"method": "r²SCAN+U+rVV10", "program": "dft", "energy_above_hull_meV_per_atom": 0, "magnetic_order": "antiferromagnetic", "kind_of_order_is_decided_in_this_method": false}, "notes_on_the_results": {"notes": ["Electrons, whose edge lies at Γ: 270 mₑ along a, 300 along c and over 3800 along b, with a harmonic mean of 410. Their density-of-states mass, with all bands and valleys, is 31.4 mₑ. At the edge's own wavevector, the next band of its spin lies 0.02 eV higher. Among the states within 0.1 eV of the edge, that vertical distance falls to zero.", "Holes, whose edge lies at the zone-boundary point k = (0.5, 0, 0): 110 mₑ along a, 160 along b and 1500 along c, with a harmonic mean of 180. Their density-of-states mass, with all bands and valleys, is 38.3 mₑ. Two bands of one spin meet at the edge, to within 5 meV.", "The gap of these bands, 2.03 eV, is well under HSE06's, 3.79, but HSE06 can overstate the gaps of such compounds, so either may be the nearer.", "A check of the slopes at some points suggests that the interpolation makes the electrons about 9% too heavy.", "The remaining notes are on the crystal's structure and ground state.", "The magnetic order is undecided, since the lowest states are too close to rank with confidence.", "The gap depends on the order: in r²SCAN+U+rVV10 and on the same k-points, another state, with a net moment of 1.0 μB per formula unit, has a gap that is 0.22 eV narrower."], "on_the_method": {"known_error": "We have no test on magnets or on bands as narrow as its electrons' and holes', whose masses depend strongly on the functional and the U, and whose real carriers often hop as small polarons."}}, "run_times": {"this_property": ["r²SCAN+U+rVV10 single point with band energies, 5 runs (64 atoms, 90 k-points, spin-polarised): from 40 s (bands at 2 k-points) to 2.7 min (bands at 320 k-points) on 16 vCPUs (AMD EPYC), summing to 7.6 min.", "BoltzTraP2, band interpolation and Boltzmann transport (64 atoms, 12 bands, 38 irreducible k-points): 4 s on 4 vCPUs (Intel Xeon).", "Together these used 2.0 vCPU-hours."]}}